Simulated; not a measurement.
{"formula": "Bi4Pd6O19", "space_group": "I23", "property": "optical response and colour of a metal", "method": {"name": "r²SCAN", "program": "dft", "known_error": "In our tests on 21 metals, its reflectance near 633 nm missed the measured one by 4 percentage points in the median, but by 19 to 28 in copper, TiN and AuAl₂, and in an earlier test by 38 in VN."}, "notes": ["The spectrum is that of independent particles, without local fields or spin–orbit coupling. The free electrons' damping isn't calculated, but taken as 0.1 eV. The transitions between bands are smeared by 0.1 eV, and their lifetimes, which would smooth peaks and dips, are left out.", "A reflectance is a flat surface's at normal incidence, and the colour is that of its mirror reflection in daylight. They and ε are means over polarisations. The film is free-standing and has that mean ε, and the sunlight is AM1.5G. The sphere is far smaller than the wavelength, and a value for a range is a mean over photon energy.", "The lowest plasmon is taken as the first energy at which ε₁ rises through zero with an ε₂ under 2, or under 5 if that zero is sharp. The strongest peak of energy loss can lie far higher. Over 8 eV ε₁ often grazes zero, so the plasmon can be many eV wide, and another zero could have counted. Its energy hasn't been tested against measurement."], "structure": {"cell": {"a": 8.88}, "sites": [["Bi", "8c", 0.1588, 0.1588, 0.1588], ["Pd", "12e", 0.159, 0.5, 0], ["O", "2a", 0, 0, 0], ["O", "12d", 0.336, 0, 0], ["O", "24f", 0.0321, 0.2837, 0.6774]], "relaxed_in": "r²SCAN", "starting_structure": "a calculated one from the Alexandria database"}, "values": {"unscreened_plasma_energy_of_free_electrons_eV": 1.12, "lowest_plasmon_eV": 9.68, "interband_onset_eV": null, "reflectance_percent": {"450 nm": 38, "550 nm": 37, "633 nm": 34, "650 nm": 34}, "permittivity_at_633_nm": {"ε1": 13, "ε2": 4.8}, "interband_ε2": {"0.5 eV": 6.4, "0.75 eV": 5.9, "1 eV": 5.6, "1.25 eV": 2.7, "1.5 eV": 1.6, "2 eV": 4.8, "3 eV": 10, "5 eV": 8.1}, "colour_CIELAB": {"L*": 67, "a*": -2, "b*": -2, "C*": 3}, "sunlight_absorbed_by_an_opaque_piece_percent": 67, "daylight_through_a_10_nm_film_percent": 43, "absorption_of_a_small_sphere_in_water_um2_per_um3": {"400 to 700 nm": 6.7, "700 to 1350 nm": 2.5}, "mean_interband_ε2_from_800_to_2500_nm": 4.5}, "ground_state": {"method": "r²SCAN", "program": "dft", "energy_above_hull_meV_per_atom": 78, "magnetic_order": "none"}, "notes_on_the_results": {"notes": ["The mean ε₁ first rises through zero at 0.39 eV, but with an ε₂ of 6.0 that is too damped to count as a plasmon. The lowest zero that is sharp, or has little loss, is the plasmon at 9.68 eV.", "Up to 8 eV, the mean ε₂ of the transitions between bands has a local peak of 14 at 3.4 eV. It is already over 1 at 0.3 eV, the lowest energy that is looked at, so no onset is given. A clear window, in which it stays under 1 just above the plasmon, is looked for only where the plasmon lies under 5 eV.", "Between 0.5 and 5 eV, a small sphere of it in water absorbs with its most prominent peak at 1.08 eV, where its cross-section for each volume is 4.1 μm² per μm³ and ε is 7.3 + 5.1i. By 5 eV that cross-section has risen further, to 57. The sphere's plasmon needs ε₁ near −3.5 and a small ε₂.", "The remaining notes are on the crystal's structure and ground state.", "The ground state's Fermi level lies about 0.2 eV below a gap of about 1.3 eV, with 2 holes between them for every 29 atoms."]}, "run_times": {"this_property": ["r²SCAN single point with independent-particle optics (29 atoms, 6×6×6 k-mesh, 284 bands, k·p interpolation between the k-points): 89 s on 16 vCPUs (Intel Xeon)."]}}